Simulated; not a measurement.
{"formula": "YHfCu10", "space_group": "Pmmm", "property": "orbital make-up of the electronic states", "method": {"name": "r²SCAN, with Löwdin's projections of the states", "program": "our DFT code", "known_error": "In our tests on 61 crystals, our DFT code and VASP agreed within 0.05 eV on a centre and 1 point on a share nine times in ten, but another choice of orbitals often changes a share by 10 to 60% of itself, and typically moves a centre by 0.1 eV, or by 0.3 for an early metal's d and 0.7 for a metal's p."}, "notes": ["Our DFT code projects the states on free atoms' orbitals, made orthogonal by Löwdin's method, and our own script averages over energy, so counts and shares are approximate.", "A shell's centre is the mean energy of the middle 80% of its filled states, over all its element's atoms, and its marks are the means around their 10% and 90% points. Its count includes its share of the bonds, so a formally empty shell has one too.", "Energies are from the Fermi level, and states are counted down to −12 eV, or −17 for Y 4d and Hf 5d. A shell may have gaps between its marks, so its centre is a mean and needn't be a level. Weight in a distant band can pull a mark far out, and the centre too.", "Densities of states are of both spins, and are converged to about 5%, except beside narrow peaks and in dips. Those at the Fermi level are averaged over about 0.1 eV, so beside a steep edge they take in its tail.", "The rest of the states lies in shells that aren't named, such as most elements' outer s, or in no orbital, as between the atoms. Most metals' empty p shells aren't projected on, so their neighbours' counts and shares take in part of that weight.", "The d shell of Y is wide enough to take in part of the neighbours' states, so its weight in the filled states and at the Fermi level can be too high.", "These states are calculated without spin–orbit coupling, which would split Hf 5d."], "structure": {"cell": {"a": 4.045, "b": 4.887, "c": 8.494}, "sites": [["Y", "1a", 0, 0, 0], ["Hf", "1g", 0, 0.5, 0.5], ["Cu", "1d", 0.5, 0, 0.5], ["Cu", "1f", 0.5, 0.5, 0], ["Cu", "2q", 0, 0, 0.3402], ["Cu", "2r", 0, 0.5, 0.1754], ["Cu", "4v", 0.5, 0.2543, 0.2576]], "relaxed_in": "r²SCAN", "starting_structure": "a calculated one from the Alexandria database"}, "values": {"filled_shells": {"Y 4d": {"electrons_per_atom": 2.3, "centre_eV": -2.82, "lower_mark_eV": -5.7, "upper_mark_eV": -0.3}, "Hf 5d": {"electrons_per_atom": 3.1, "centre_eV": -2.66, "lower_mark_eV": -5.6, "upper_mark_eV": -0.2}, "Cu 3d": {"electrons_per_atom": 9.7, "centre_eV": -3.3, "lower_mark_eV": -4.6, "upper_mark_eV": -2.1}}, "states_at_the_fermi_level_per_eV_per_atom": 0.62, "mean_states_per_eV_per_atom_in_ranges_from_the_fermi_level": {"−1.5 to 0 eV": 0.42, "−0.3 to 0 eV": 0.53, "0 to 0.3 eV": 0.66, "0 to 1.5 eV": 0.47}, "shares_at_the_fermi_level_percent": {"Hf 5d": 26, "Cu 3d": 23, "Y 4d": 14, "the rest": 37}, "states_at_the_fermi_level_per_eV_per_atom_of_its_element": {"Y 4d": 1.07, "Hf 5d": 1.9, "Cu 3d": 0.17}}, "ground_state": {"method": "r²SCAN", "program": "our DFT code", "energy_above_hull_meV_per_atom": 54, "magnetic_order": "none"}, "notes_on_the_results": {"notes": ["Within 1.5 eV of the Fermi level the density of states, per eV and atom and averaged over about 0.1 eV, is highest (0.67) at +0.10 eV. It stays above half of that from −1.03 to +0.88 eV. Within 1.5 eV of the Fermi level it is lowest (0.31) at −1.15 eV."]}, "run_times": {"this_property": ["Our DFT code, r²SCAN single point with density of states (12 atoms, 315 k-points, 1,792-point k-mesh for the density of states): 24 s on 16 vCPUs (AMD EPYC)."]}}